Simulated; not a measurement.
{"material": "amorphous GeO₂", "defect": "W in place of Ge", "method": "These results are calculated by density functional theory, in the hybrid HSE06 unless a key names another functional. The film is modelled by 6 periodic cells, with no surface, which were chosen from 11 for a low energy and a wide gap. First the learned potential PET-MAD-S 1.6 quenched them from the melt at about 60 K/ps, with springs to keep hot anions from pairing. r²SCAN then aged each by keeping whichever of over 100 local disturbances lowered it, and r²SCAN+rVV10 relaxed it to zero stress. Plain r²SCAN then relaxed its atoms once more. Each site is a random Ge atom of a cell. The film only relaxes about the defect, and isn't melted or annealed with it, so an impurity that was there during growth may be bonded otherwise. Our plane-wave PAW DFT code relaxed each charge at fixed volume and spin, first in r²SCAN (500 eV) from distorted starts and from the neighbouring charges' structures, and then in HSE06 (450 eV) from the best of those, at the k-point (¼, ¼, ¼), with Γ too for the band edges. Spin–orbit coupling and zero-point motion are left out. Charged cells have Kumagai and Oba's correction, and vertical levels that of Gake et al., both in our own code, with the film's dielectric constants from perturbation theory in r²SCAN, at Γ in one to three of its cells.", "known_error": "In our tests, mostly on vacancies, H and main-group guests in oxides and nitrides, a site's thermodynamic level in HSE06 moved by 0.05 eV in VASP at the same structures (root mean square), by 0.2 in a cell four times as large, and by 0.2 with 60% more starts, which moved a mean of six sites by 0.1. Most hardly moved, and a few by 1 eV or more. Those starts moved HSE06's vertical levels by 0.4 eV, and formation energies in both HSE06 and r²SCAN by 0.2, apart from two sites in Si₃N₄. Where we compared them, HSE06's gaps of such cells lay from about 1.5 eV under measured ones (SiO₂ and AlN) to about 1 over (Nb₂O₅), so whether a level near an edge is in a real film's gap isn't settled.", "check_against_measurements": "In HSE06, eleven vertical levels in amorphous oxides were 0.9 eV from measured absorption, photoemission and detrapping energies (root mean square), which misses our bar of 0.6, though an absorption also has the attraction that these leave out. The error in a change was 1.2 eV, against 2.1 for predicting none. HSE06's thermodynamic levels in two silicate glasses failed against redox potentials in melts: under 80% of pairs were in order, and changes were worse than predicting none. A melt compensates each charge and these cells don't, and the errors follow the defect's charge, by about 1 eV for each unit.", "definitions": "A level is the Fermi level at which two relaxed charges are equal in energy, whatever barrier lies between them. A vertical level keeps the atoms of its first charge, and has no attraction between electron and hole. Each method's edges are its own highest filled and lowest empty levels of the same cell with nothing added. They can be tail states, and they and the film's own traps can lie on the miscoordinated atoms that a fast quench leaves. U is the level at which a charge gains an electron less that at which it loses one. It is given only at sites where every carrier is on or beside the defect, and the spin on the W changes in both steps with no bond between anions made or broken, so its mean needn't be the difference of the mean levels. A carrier counts as spread if under about half of it lies in a sphere of 15 atoms' volume. So small a cell can't hold a shallow, hydrogen-like state. A state with no unpaired electron is spin-restricted. Each method has its own state of each charge, which is the lowest that it found, except that one with a spread carrier has to be 0.7 eV lower to count, and one with a carrier trapped elsewhere 0.5 eV. Charges that weren't tried can be lower, as the film itself can trap further carriers. A bond is any contact within 0.45 Å of the covalent radii's sum that no third atom bridges at over 80°. Formation energies have the Fermi level at the method's own valence edge, and exchange atoms with bcc W and Ge. They leave out what the glass itself gained, where undoing the defect shows a gain. If the W held all the change, its formal valence would be the charge plus 4. An atom's spin or share is that in its Voronoi cell.", "charges_tried": ["+2", "+1", "0", "−1"], "site": "5 of 6", "place_angstrom": [4.36, 2.43, 10.8], "bonds_of_the_Ge_that_was_there_in_r2scan": "O at 1.74, O at 1.74, O at 1.76, O at 1.76 Å", "the_host_cells_atoms_by_number_of_bonds_in_r2scan": {"Ge": {"4": 36}, "O": {"2": 72}}, "structure_before_relaxing_made_from_the_r2scan_host": {"lattice_angstrom": [[12.326, -0.205, -0.277], [-0.206, 11.805, -0.128], [-0.279, -0.127, 11.4]], "positions_angstrom": {"Ge1": [4.34, 6.1, 3.84], "Ge2": [3.3, 0.14, 9.24], "Ge3": [2.19, 4.35, 8.9], "Ge4": [5.08, 2.06, 2.57], "Ge5": [4.16, 5.97, 7.0], "Ge6": [8.89, 7.92, 3.61], "Ge7": [11.45, 9.47, 8.55], "Ge8": [5.05, 1.23, 6.77], "Ge9": [7.1, 5.72, 4.65], "Ge10": [1.97, 9.57, 7.82], "Ge11": [6.59, 3.94, 7.17], "Ge12": [1.63, 4.59, 3.51], "Ge13": [11.07, 9.94, 3.8], "Ge14": [8.91, 7.89, 9.43], "Ge15": [0.25, 2.47, 1.56], "Ge16": [8.96, 4.91, 8.85], "Ge17": [4.72, 11.15, 3.91], "Ge18": [4.97, 8.71, 7.75], "Ge19": [1.49, 6.27, 11.2], "Ge20": [6.52, 8.93, 5.05], "Ge21": [4.21, 7.78, 1.2], "Ge22": [-0.07, 11.8, -0.16], "Ge23": [9.91, 2.14, 8.42], "Ge24": [1.78, 11.07, 4.94], "Ge25": [0.57, 1.84, 8.25], "Ge26": [-0.16, 6.57, 2.27], "Ge27": [1.33, 9.04, 0.97], "Ge28": [6.85, 10.15, 9.62], "Ge29": [10.08, 4.5, 0.68], "Ge30": [7.22, 1.48, 10.13], "Ge31": [10.77, -0.15, 6.56], "Ge32": [2.85, 2.35, 4.96], "Ge33": [10.52, 0.23, 1.87], "Ge34": [8.05, 2.21, 1.78], "Ge35": [7.4, 8.48, 0.58], "O36": [3.23, 10.33, 4.32], "O37": [3.37, 3.57, 9.93], "O38": [3.03, 5.42, 2.92], "O39": [0.95, 1.52, 0.26], "O40": [9.11, 6.57, 8.31], "O41": [0.83, 5.72, 1.1], "O42": [0.9, 7.92, 10.92], "O43": [11.26, 3.22, 0.68], "O44": [4.82, 0.31, 2.57], "O45": [10.51, 10.1, 7.22], "O46": [8.13, 7.38, 10.91], "O47": [8.25, 8.95, 4.89], "O48": [11.92, 1.11, 2.44], "O49": [7.26, 4.5, 8.68], "O50": [7.61, 4.64, 5.91], "O51": [4.96, 4.43, 6.87], "O52": [0.27, 5.69, 3.72], "O53": [1.84, 3.76, 5.03], "O54": [7.19, -0.01, 9.24], "O55": [3.48, 6.52, 0.2], "O56": [4.59, 0.12, 8.04], "O57": [5.86, 2.55, 9.88], "O58": [3.05, 9.11, 1.33], "O59": [0.45, 8.76, 8.11], "O60": [2.81, 5.73, 8.04], "O61": [5.49, 0.42, 5.3], "O62": [8.57, 6.21, 3.86], "O63": [5.26, 9.51, 9.26], "O64": [1.95, 0.91, 4.52], "O65": [11.51, 1.82, 9.05], "O66": [6.77, 2.4, 2.94], "O67": [8.04, 8.41, 2.18], "O68": [6.19, 7.2, 5.11], "O69": [1.93, 1.17, 9.05], "O70": [0.47, 10.14, 4.3], "O71": [5.85, 9.59, 6.51], "O72": [3.6, 6.4, 5.4], "O73": [4.69, 7.49, 2.85], "O74": [10.52, 8.55, 9.69], "O75": [5.76, 5.04, 3.75], "O76": [10.76, 0.04, 0.12], "O77": [9.85, 3.79, 7.83], "O78": [0.74, 10.65, 0.89], "O79": [4.7, 2.92, 1.1], "O80": [6.48, 2.19, 7.13], "O81": [3.96, 0.72, 10.73], "O82": [5.35, 7.01, 7.78], "O83": [0.32, 8.25, 2.21], "O84": [8.77, 2.19, 9.74], "O85": [7.5, 10.12, -0.07], "O86": [5.73, 8.04, 0.39], "O87": [-0.04, 0.96, 6.87], "O88": [5.91, 9.89, 3.72], "O89": [9.18, 1.11, 2.51], "O90": [10.6, 8.24, 3.83], "O91": [9.54, 0.94, 7.18], "O92": [7.43, 1.29, 0.43], "O93": [7.95, 9.15, 8.67], "O94": [2.52, 10.31, 9.31], "O95": [3.27, 8.54, 7.31], "O96": [9.59, 4.95, 10.46], "O97": [1.19, 3.42, 7.83], "O98": [1.78, 10.89, 6.68], "O99": [1.07, 5.17, 9.96], "O100": [1.54, 3.29, 2.34], "O101": [10.51, 5.95, 1.6], "O102": [3.54, 2.09, 6.54], "O103": [10.4, 10.38, 2.26], "O104": [-0.26, 11.12, 9.6], "O105": [10.32, 11.2, 4.77], "O106": [8.61, 3.82, 1.36], "O107": [4.12, 2.75, 3.84], "W108": [4.36, 2.43, 10.8]}}, "gap_in_hse06_ev": 5.19, "gap_in_r2scan_ev": 3.9, "levels": [{"charges": "+2/+1", "above_valence_edge_in_hse06_ev": 3.07, "below_conduction_edge_in_hse06_ev": 2.13, "above_valence_edge_in_r2scan_ev": 2.22}, {"charges": "+1/0", "above_valence_edge_in_hse06_ev": 3.31, "below_conduction_edge_in_hse06_ev": 1.88, "above_valence_edge_in_r2scan_ev": 2.25}, {"charges": "0/−1", "above_valence_edge_in_hse06_ev": 5.06, "below_conduction_edge_in_hse06_ev": 0.14, "above_valence_edge_in_r2scan_ev": 4.24}], "vertical_levels": [{"from_charge": "+1", "to_charge": "+2", "above_valence_edge_in_hse06_ev": 1.16, "below_conduction_edge_in_hse06_ev": 4.04}, {"from_charge": "0", "to_charge": "+1", "above_valence_edge_in_hse06_ev": 1.32, "below_conduction_edge_in_hse06_ev": 3.87}, {"from_charge": "−1", "to_charge": "0", "above_valence_edge_in_hse06_ev": 4.12, "below_conduction_edge_in_hse06_ev": 1.08}], "u_by_charge_in_hse06_ev": {"+1": 0.25, "0": 1.74}, "states_in_hse06": [{"charge": "+2", "unpaired_electrons": 0, "lowest_of_the_charges_tried_at_fermi_levels": "below 3.07 eV", "formation_energy_in_r2scan_ev": -4.82, "correction_included_in_hse06_ev": 1.16, "bonds_of_the_added_W": "O at 1.67, O at 1.81, O at 1.83, O at 1.86, O at 2.43 Å", "other_minima": [{"uncorrected_energy_over_this_in_hse06_ev": 0.13, "unpaired_electrons": 0}], "unpaired_electrons_tried_in_either_method": [0], "starts": {"HSE06": 2, "r²SCAN": 8}, "largest_force_ev_per_angstrom": 0.031, "relaxed_positions_of_atoms_that_moved_over_0.15_angstrom": {"Ge1": [4.37, 5.95, 3.75], "Ge2": [3.05, 0.02, 8.31], "Ge3": [2.08, 4.53, 8.85], "Ge4": [5.0, 1.84, 2.55], "Ge5": [4.19, 5.88, 6.88], "Ge8": [5.17, 1.19, 6.57], "Ge10": [1.96, 9.35, 7.92], "Ge11": [6.64, 3.91, 7.01], "Ge15": [0.08, 2.57, 1.48], "Ge16": [8.85, 4.91, 8.99], "Ge17": [4.71, 11.0, 3.86], "Ge30": [7.15, 1.52, 9.91], "Ge33": [10.39, 0.17, 1.7], "O37": [3.29, 3.73, 9.94], "O38": [3.09, 5.2, 2.86], "O40": [9.04, 6.55, 8.46], "O41": [0.93, 5.83, 1.14], "O42": [0.95, 8.06, 10.96], "O43": [11.38, 3.49, 0.35], "O44": [4.78, 0.11, 2.5], "O45": [10.46, 10.25, 7.34], "O46": [8.21, 7.52, 11.03], "O48": [11.43, 1.43, 2.31], "O49": [7.25, 4.32, 8.58], "O56": [4.72, 0.15, 7.93], "O57": [5.61, 2.31, 9.47], "O61": [5.58, 0.33, 5.13], "O62": [8.56, 6.27, 3.72], "O64": [1.78, 0.9, 4.53], "O66": [6.65, 2.31, 2.83], "O67": [8.1, 8.63, 2.22], "O69": [2.09, 1.25, 9.01], "O70": [0.4, 10.09, 4.66], "O73": [4.71, 7.35, 2.79], "O76": [10.83, -0.13, 0.02], "O77": [9.97, 3.9, 8.09], "O78": [0.89, 10.74, 0.99], "O79": [4.44, 2.43, 0.96], "O80": [6.57, 2.15, 6.9], "O81": [6.73, 1.96, 11.57], "O87": [0.06, 0.9, 6.97], "O88": [5.82, 9.7, 3.7], "O89": [8.74, 0.69, 1.85], "O91": [9.63, 1.14, 7.13], "O92": [5.86, 4.68, -0.08], "O94": [2.61, 10.39, 9.17], "O96": [8.97, 4.85, 10.71], "O98": [1.99, 10.9, 6.8], "O99": [1.02, 5.38, 9.9], "O100": [1.33, 3.25, 2.44], "O102": [3.53, 1.85, 6.42], "O103": [10.56, 10.45, 2.29], "O104": [-0.06, 11.05, 9.65], "O106": [8.92, 3.66, 1.79], "O107": [4.05, 2.58, 3.78], "W108": [4.75, 3.18, 10.87]}}, {"charge": "+1", "unpaired_electrons": 1, "carriers": "on or beside the defect", "lowest_of_the_charges_tried_at_fermi_levels": "above 3.07 eV and below 3.31 eV", "formation_energy_in_r2scan_ev": -2.6, "correction_included_in_hse06_ev": 0.39, "bonds_of_the_added_W": "O at 1.82, O at 1.82, O at 1.85, O at 1.86, O at 2.66 Å", "atoms_with_most_spin": [{"atom": "W108", "spin": 0.74}], "unpaired_electrons_tried_in_either_method": [1], "starts": {"HSE06": 1, "r²SCAN": 12}, "largest_force_ev_per_angstrom": 0.027, "relaxed_positions_of_atoms_that_moved_over_0.15_angstrom": {"Ge4": [5.02, 1.99, 2.7], "Ge11": [6.62, 3.91, 7.0], "Ge15": [0.11, 2.56, 1.5], "Ge30": [7.22, 1.55, 9.96], "Ge33": [10.4, 0.19, 1.76], "O37": [3.37, 3.75, 9.94], "O43": [11.37, 3.44, 0.37], "O45": [10.45, 10.23, 7.3], "O46": [8.2, 7.52, 11.0], "O48": [11.5, 1.4, 2.36], "O49": [7.28, 4.4, 8.53], "O57": [5.76, 2.46, 9.5], "O62": [8.54, 6.28, 3.73], "O67": [8.08, 8.62, 2.21], "O69": [2.06, 1.22, 9.13], "O70": [0.42, 10.12, 4.46], "O77": [10.01, 3.9, 8.04], "O79": [4.44, 2.74, 1.18], "O80": [6.49, 2.16, 6.94], "O81": [4.16, 0.66, 10.65], "O89": [8.79, 0.72, 2.08], "O91": [9.63, 1.13, 7.13], "O92": [7.06, 1.83, 0.25], "O96": [9.05, 4.89, 10.64], "O100": [1.37, 3.26, 2.41], "O106": [8.86, 3.67, 1.69]}}, {"charge": "0", "unpaired_electrons": 0, "carriers": "on or beside the defect", "lowest_of_the_charges_tried_at_fermi_levels": "above 3.31 eV and below 5.06 eV", "formation_energy_in_r2scan_ev": -0.35, "bonds_of_the_added_W": "O at 1.68, O at 1.81, O at 1.84, O at 1.88, O at 2.35, Ge at 3.18 Å", "unpaired_electrons_tried_in_either_method": [0, 2], "starts": {"HSE06": 1, "r²SCAN": 20}, "largest_force_ev_per_angstrom": 0.039, "relaxed_positions_of_atoms_that_moved_over_0.15_angstrom": {"Ge2": [3.58, 0.3, 9.63], "Ge3": [2.1, 4.44, 8.8], "Ge4": [4.94, 1.85, 2.61], "Ge10": [2.06, 9.78, 7.95], "Ge11": [6.61, 3.84, 6.96], "Ge15": [0.06, 2.53, 1.51], "Ge17": [4.63, 10.99, 3.93], "Ge25": [0.67, 1.76, 8.34], "Ge30": [7.19, 1.55, 9.84], "Ge33": [10.31, 0.19, 1.7], "Ge34": [7.85, 2.25, 1.63], "O36": [3.12, 10.23, 4.3], "O43": [11.32, 3.4, 0.38], "O44": [4.77, 0.12, 2.57], "O48": [11.4, 1.39, 2.35], "O49": [7.28, 4.35, 8.49], "O50": [7.65, 4.55, 5.74], "O57": [5.73, 2.41, 9.36], "O59": [0.56, 8.87, 8.12], "O61": [5.32, 0.37, 5.23], "O66": [6.6, 2.36, 2.81], "O76": [10.75, -0.08, 0.02], "O77": [9.99, 3.86, 7.97], "O79": [4.4, 2.43, 1.02], "O80": [6.48, 2.1, 6.88], "O81": [6.65, 1.86, 11.52], "O88": [5.83, 9.76, 3.77], "O89": [8.69, 0.76, 1.86], "O92": [5.79, 4.54, -0.08], "O94": [2.62, 10.44, 9.43], "O96": [9.13, 4.92, 10.57], "O100": [1.31, 3.24, 2.42], "O106": [8.78, 3.71, 1.62], "W108": [4.72, 3.01, 10.83]}}, {"charge": "−1", "unpaired_electrons": 1, "carriers": "on or beside the defect", "lowest_of_the_charges_tried_at_fermi_levels": "above 5.06 eV", "formation_energy_in_r2scan_ev": 3.89, "correction_included_in_hse06_ev": 0.17, "bonds_of_the_added_W": "O at 1.70, O at 1.91, O at 1.93, O at 2.05, O at 2.20 Å", "atoms_with_most_spin": [{"atom": "W108", "spin": 0.67}], "unpaired_electrons_tried_in_either_method": [1, 3], "starts": {"HSE06": 1, "r²SCAN": 16}, "largest_force_ev_per_angstrom": 0.013, "relaxed_positions_of_atoms_that_moved_over_0.15_angstrom": {"Ge2": [3.44, 0.29, 9.32], "Ge10": [2.04, 9.7, 7.89], "Ge11": [6.56, 3.94, 6.96], "Ge15": [0.08, 2.52, 1.51], "Ge30": [6.97, 1.72, 9.68], "Ge33": [10.3, 0.19, 1.68], "Ge34": [7.83, 2.22, 1.64], "O37": [3.62, 3.5, 9.53], "O39": [0.89, 1.45, 0.38], "O43": [11.37, 3.42, 0.37], "O48": [11.42, 1.37, 2.33], "O49": [7.2, 4.41, 8.5], "O50": [7.63, 4.62, 5.75], "O51": [4.96, 4.51, 6.66], "O54": [7.34, 0.01, 9.24], "O57": [5.79, 4.32, 11.08], "O60": [2.76, 5.73, 7.88], "O76": [10.75, -0.1, 0.01], "O77": [9.9, 3.8, 7.97], "O79": [4.38, 2.85, 1.26], "O80": [6.41, 2.21, 6.88], "O81": [4.31, 0.97, 10.6], "O89": [8.7, 0.74, 1.94], "O92": [6.87, 1.92, 0.22], "O94": [2.62, 10.46, 9.36], "O96": [9.17, 4.94, 10.56], "O99": [1.23, 5.06, 9.99], "O100": [1.32, 3.22, 2.45], "O106": [8.83, 3.66, 1.64], "O107": [4.12, 2.68, 4.0], "W108": [4.84, 2.93, 10.91]}}]}